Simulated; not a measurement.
{"material": "amorphous SiO₂/largely crystalline HfO₂ with an oxide layer of 75% Ge and 25% Sc", "family": "dipole layers between amorphous silica and largely crystalline hafnia", "design": {"dopant": "Ge", "codopant": "Sc", "share": 25}, "added_cations_1e14_per_cm2": {"Ge": 5.44, "Sc": 1.81}, "method": "Learned potentials made this structure. NEP89 quenched the two films, and PET-MAD relaxed them, and then, with every mass set to 25 u, melted the middle of the stack at 5000 K, held it at 3200 K for 4.5 ps, cooled it to 1400 K in 9 ps and then to 100 K, and relaxed it. r²SCAN at 500 eV (PAW, Γ point, dipole correction) then relaxed it for up to 12 steps, towards 0.12 eV/Å. Atoms tagged 0 stayed where the potentials put them, and those tagged 2 moved as one body. The undoped stacks' and crystalline oxides' values were calculated beforehand in the DFT code, with the same PAW files. A threshold shift is the vacuum step of a blank, which is the same stack with a layer of HfO₂, less this stack's.", "check_against_measurements": "This method missed its check: for six elements, differences between mean shifts were 0.32 V off, where 0.25 was allowed and predicting no change gives 0.44. That supports a large change's direction, and not its size. The other quantities are unchecked. No measured shift was compared for Ge. Measured with Sc alone, in other stacks: −0.05 V for a whole film of its oxide, with fixed charge taken out (Adachi et al., ECS Transactions 11(4), 157, 2007).", "limits": "There is no silicon channel, gate metal or fixed charge, and the layer was put at the interface by hand. The potentials have no explicit long-range electrostatics. PET-MAD's energies favour large dipoles more than r²SCAN's do, so it probably exaggerates differences between layers. The slab's free faces can set its gap. The melt's height is fixed by an assumed volume for each oxide, which the added thickness mostly repeats.", "note": "This is one small glass. Its step scatters from glass to glass by 0.6 to 1.2 V, depending on the layer, so only the mean of many is a prediction. A state's shares are as the DFT code divides it among the atoms, and another division would give other shares.", "zero_of_the_shifts": "The blank only adds HfO₂ to HfO₂, which should shift nothing, yet its vacuum step lies 0.26 ± 0.05 V from that of the stack with no layer, for an unknown cause. So the zero of these shifts is unsure by about that much, and those from the blank were mostly more negative than the measured ones. This layer's mean shift is negative from the blank and positive from the stack with no layer, so the calculation doesn't show which way it moves a threshold.", "threshold_shift_of_all_cells_V": {"mean": -0.176, "standard_error": 0.079, "cells": 125, "mean_from_the_stack_with_no_layer": 0.093}, "left_out_of_the_mean_because": "the gap was under 0.2 eV", "r2SCAN": {"vacuum_step_hafnia_less_silica_eV": -1.242, "slab_gap_eV": 0.025, "highest_filled_state_shares": {"O": 0.66, "Si": 0.02, "Hf": 0.01, "Ge": 0.3, "Sc": 0.0}, "lowest_empty_state_shares": {"O": 0.89, "Si": 0.01, "Hf": 0.03, "Ge": 0.07, "Sc": 0.0}, "threshold_shift_V": -0.124, "largest_force_left_eV_per_angstrom": 0.114, "dopants": {"Ge": {"effective_coordination_number": 3.78, "oxygen_bond_angstrom": 1.77, "share_of_its_oxygens_on_Si": 0.43, "share_of_its_oxygens_on_Hf": 0.65}, "Sc": {"effective_coordination_number": 4.84, "oxygen_bond_angstrom": 2.052, "share_of_its_oxygens_on_Si": 0.5, "share_of_its_oxygens_on_Hf": 0.75}}, "Si_O_Si_bridges": 38, "oxygens_on_one_Si": 21, "O_O_bonds": 0}, "structure_from_the_learned_potentials": {"cell_angstrom": [10.5, 10.5, 29.0], "elements": "O O O O O Si Si O Si Si Si Si O O O O O O Si O O O Si O Si Si O Si Si O O O O O O Si O O O O Si O O O O Si Si Si O O O Si Si Si O O O O O O O Si O O O Si O O Si Si O O Hf O O O Hf Hf O O O O Hf O O Hf O O Hf O Hf O O O Hf O O O O O Hf Hf O O O O O O O Hf O O O O O O O Hf Hf Hf Hf O O O O O Hf O O Hf Hf O O Hf Hf O O Hf Hf O Hf Hf O O O O O O O O O Ge O Ge O O Sc O O O Sc O Ge Ge Ge Ge O", "tags": "00011101110100101100001110110011101000110001010010101100001001111000111112211211212111211122221112222112222221121112112221112222221211211211122111111111111111111111111", "positions_angstrom": [[0.65, 7.372, 8.719], [7.923, 1.244, 8.948], [8.606, 9.774, 5.935], [7.598, 10.11, 15.672], [3.275, 9.582, 10.879], [8.033, 6.63, 10.056], [7.054, 9.508, 6.377], [6.959, 6.666, 11.26], [8.515, 2.724, 9.288], [0.316, 7.545, 18.741], [3.577, 5.791, 7.31], [4.742, 7.248, 14.816], [9.646, 9.429, 8.242], [1.666, 3.479, 5.383], [8.887, 7.996, 10.177], [0.365, 2.667, 7.481], [9.48, 6.574, 12.767], [4.585, 6.823, 10.509], [6.63, 6.561, 7.113], [2.725, 1.775, 7.004], [2.504, 6.864, 6.71], [7.392, 6.573, 8.557], [5.582, 7.38, 11.687], [2.401, 2.576, 10.307], [6.815, 2.998, 11.919], [6.426, 0.661, 8.685], [5.458, 0.495, 9.989], [8.66, 3.725, 14.135], [10.016, 9.482, 6.674], [9.395, 3.806, 5.61], [10.077, 2.45, 9.834], [9.108, 5.435, 10.264], [8.564, 5.831, 18.095], [0.58, 0.2, 6.491], [7.125, 1.538, 12.525], [1.262, 1.297, 7.494], [8.175, 3.65, 7.923], [7.003, 2.709, 5.684], [7.54, 3.248, 10.474], [3.043, 4.916, 11.384], [0.353, 3.848, 6.334], [1.536, 0.612, 8.923], [5.041, 6.431, 7.401], [5.19, 3.284, 11.702], [3.737, 4.37, 6.564], [1.97, 8.717, 11.286], [5.783, 1.675, 5.993], [3.136, 2.977, 5.999], [7.558, 4.063, 12.953], [4.432, 2.27, 5.266], [9.143, 5.07, 14.901], [7.929, 3.869, 6.336], [3.168, 6.07, 10.287], [1.033, 1.669, 10.164], [6.676, 9.743, 7.95], [6.801, 7.912, 6.208], [5.627, 1.62, 7.627], [6.175, 0.134, 5.551], [1.64, 8.784, 12.87], [0.434, 5.36, 6.951], [0.163, 8.031, 6.258], [10.206, 8.499, 9.428], [0.636, 9.2, 10.521], [9.306, 0.416, 17.755], [9.606, 8.179, 17.749], [0.928, 6.899, 7.164], [2.892, 5.455, 8.741], [7.207, 5.324, 6.226], [4.738, 10.256, 11.277], [9.671, 6.502, 14.375], [2.099, 7.159, 10.834], [8.866, 7.602, 15.299], [10.313, 2.191, 18.491], [1.557, 10.456, 21.721], [10.301, 8.061, 23.731], [6.774, 6.129, 20.118], [7.64, 7.071, 16.936], [3.304, 1.373, 22.205], [10.463, 9.007, 19.829], [8.421, 2.952, 18.251], [6.805, 0.003, 23.676], [5.153, 7.085, 13.232], [10.302, 6.621, 22.208], [3.419, 9.116, 20.182], [6.443, 3.635, 19.58], [8.3, 4.748, 19.635], [5.052, 7.736, 21.918], [10.196, 3.848, 19.808], [1.78, 10.165, 19.709], [3.333, 1.827, 16.401], [5.053, 9.209, 23.306], [8.564, 5.207, 21.722], [3.303, 0.003, 23.678], [8.55, 7.733, 21.92], [3.236, 2.498, 18.312], [1.442, 3.34, 18.074], [7.318, 0.922, 19.915], [6.799, 8.062, 23.734], [5.053, 2.487, 21.914], [6.805, 5.252, 23.677], [5.053, 3.958, 23.305], [1.426, 4.968, 19.546], [9.873, 0.37, 14.37], [10.306, 5.252, 23.682], [3.303, 5.254, 23.679], [3.304, 8.063, 23.732], [8.564, 10.456, 21.722], [1.556, 5.206, 21.722], [10.305, 0.001, 23.679], [0.75, 1.533, 13.446], [4.603, 4.074, 17.628], [8.554, 2.484, 21.919], [3.172, 6.463, 20.041], [6.698, 5.401, 16.348], [8.111, 2.613, 15.145], [1.553, 7.734, 21.921], [1.576, 0.68, 17.873], [4.064, 1.671, 14.323], [3.302, 6.624, 22.207], [6.801, 6.623, 22.208], [1.554, 9.208, 23.307], [0.796, 0.992, 11.598], [10.023, 3.104, 13.433], [10.403, 1.08, 20.077], [5.058, 10.46, 21.721], [10.305, 2.812, 23.729], [8.554, 9.207, 23.307], [6.802, 2.813, 23.731], [1.556, 2.484, 21.918], [1.556, 3.958, 23.306], [8.696, 9.864, 19.329], [3.306, 2.812, 23.731], [1.022, 6.172, 18.046], [4.941, 5.258, 19.498], [6.802, 1.374, 22.206], [10.412, 6.546, 20.089], [4.461, 0.736, 12.519], [8.557, 3.958, 23.306], [2.716, 10.354, 16.358], [4.822, 6.904, 18.278], [5.913, 9.889, 16.803], [10.305, 1.371, 22.205], [5.054, 5.209, 21.72], [3.296, 4.003, 19.729], [4.041, 9.391, 17.603], [5.84, 1.311, 17.658], [1.803, 8.406, 18.41], [1.068, 9.169, 15.727], [4.226, 5.797, 15.304], [2.657, 2.755, 13.113], [2.221, 0.674, 14.509], [3.414, 3.248, 11.605], [4.73, 0.033, 15.308], [6.912, 2.138, 18.726], [5.88, 7.944, 15.768], [3.376, 8.19, 14.951], [9.554, 9.599, 16.117], [5.184, 3.208, 14.898], [5.712, 8.993, 11.604], [7.202, 8.867, 18.152], [7.931, 0.93, 14.223], [0.794, 6.639, 14.624], [5.226, 4.538, 16.025], [3.561, 7.967, 18.887], [10.282, 5.344, 11.643], [1.693, 8.105, 14.469], [3.084, 1.312, 19.948]]}, "structure_after_r2SCAN": {"cell_angstrom": [10.5, 10.5, 29.0], "elements": "O O O O O Si Si O Si Si Si Si O O O O O O Si O O O Si O Si Si O Si Si O O O O O O Si O O O O Si O O O O Si Si Si O O O Si Si Si O O O O O O O Si O O O Si O O Si Si O O Hf O O O Hf Hf O O O O Hf O O Hf O O Hf O Hf O O O Hf O O O O O Hf Hf O O O O O O O Hf O O O O O O O Hf Hf Hf Hf O O O O O Hf O O Hf Hf O O Hf Hf O O Hf Hf O Hf Hf O O O O O O O O O Ge O Ge O O Sc O O O Sc O Ge Ge Ge Ge O", "tags": "00011101110100101100001110110011101000110001010010101100001001111000111112211211212111211122221112222112222221121112112221112222221211211211122111111111111111111111111", "positions_angstrom": [[0.65, 7.372, 8.719], [7.923, 1.244, 8.948], [8.606, 9.774, 5.935], [7.693, 9.887, 15.438], [3.306, 9.462, 10.745], [8.086, 6.566, 10.012], [7.054, 9.508, 6.377], [7.033, 6.525, 11.227], [8.506, 2.725, 9.27], [0.493, 7.088, 18.498], [3.577, 5.791, 7.31], [4.825, 6.987, 14.686], [9.646, 9.429, 8.242], [1.666, 3.479, 5.383], [8.921, 7.931, 10.191], [0.365, 2.667, 7.481], [9.59, 6.27, 12.626], [4.633, 6.682, 10.441], [6.63, 6.561, 7.113], [2.725, 1.775, 7.004], [2.504, 6.864, 6.71], [7.392, 6.573, 8.557], [5.64, 7.239, 11.591], [2.376, 2.59, 10.287], [6.794, 2.937, 11.873], [6.426, 0.661, 8.685], [5.461, 0.445, 9.96], [8.686, 3.548, 14.029], [10.016, 9.482, 6.674], [9.395, 3.806, 5.61], [10.07, 2.457, 9.844], [9.169, 5.342, 10.111], [8.725, 5.395, 17.793], [0.58, 0.2, 6.491], [7.121, 1.463, 12.42], [1.262, 1.297, 7.494], [8.175, 3.65, 7.923], [7.003, 2.709, 5.684], [7.529, 3.259, 10.451], [3.018, 4.872, 11.416], [0.353, 3.848, 6.334], [1.536, 0.612, 8.923], [5.041, 6.431, 7.401], [5.176, 3.211, 11.636], [3.737, 4.37, 6.564], [1.998, 8.635, 11.195], [5.783, 1.675, 5.993], [3.136, 2.977, 5.999], [7.54, 3.978, 12.933], [4.432, 2.27, 5.266], [9.294, 4.826, 14.821], [7.929, 3.869, 6.336], [3.186, 5.992, 10.276], [1.029, 1.662, 10.138], [6.676, 9.743, 7.95], [6.801, 7.912, 6.208], [5.627, 1.62, 7.627], [6.175, 0.134, 5.551], [1.724, 8.661, 12.79], [0.434, 5.36, 6.951], [0.163, 8.031, 6.258], [10.204, 8.488, 9.416], [0.648, 9.165, 10.509], [9.479, 0.005, 17.532], [9.77, 7.76, 17.542], [0.928, 6.899, 7.164], [2.892, 5.455, 8.741], [7.207, 5.324, 6.226], [4.762, 10.108, 11.168], [9.81, 6.228, 14.24], [2.111, 7.076, 10.789], [8.986, 7.355, 15.087], [10.591, 1.722, 18.237], [1.793, 9.92, 21.431], [10.537, 7.525, 23.441], [7.038, 5.674, 19.84], [7.772, 6.722, 16.755], [3.54, 0.837, 21.915], [10.697, 8.504, 19.59], [8.664, 2.485, 18.016], [7.042, -0.533, 23.386], [5.189, 6.888, 13.105], [10.538, 6.085, 21.918], [3.649, 8.614, 19.99], [6.692, 3.209, 19.342], [8.576, 4.289, 19.339], [5.289, 7.2, 21.628], [10.459, 3.368, 19.522], [1.969, 9.688, 19.422], [3.483, 1.467, 16.24], [5.29, 8.673, 23.016], [8.8, 4.671, 21.432], [3.539, -0.532, 23.388], [8.786, 7.197, 21.63], [3.619, 2.071, 18.129], [1.765, 2.859, 17.887], [7.527, 0.464, 19.663], [7.036, 7.526, 23.444], [5.289, 1.951, 21.624], [7.041, 4.716, 23.387], [5.29, 3.423, 23.015], [1.685, 4.476, 19.26], [9.969, 0.191, 14.237], [10.542, 4.716, 23.391], [3.54, 4.718, 23.389], [3.54, 7.527, 23.442], [8.8, 9.92, 21.432], [1.792, 4.67, 21.432], [10.542, -0.535, 23.389], [0.829, 1.4, 13.384], [4.838, 3.744, 17.404], [8.79, 1.948, 21.629], [3.414, 6.004, 19.706], [6.857, 5.109, 15.997], [8.205, 2.383, 15.004], [1.789, 7.198, 21.631], [1.689, 0.204, 17.64], [4.133, 1.424, 14.19], [3.538, 6.088, 21.917], [7.037, 6.087, 21.918], [1.79, 8.673, 23.017], [0.829, 0.922, 11.545], [10.016, 2.963, 13.222], [10.628, 0.562, 19.801], [5.294, 9.924, 21.431], [10.541, 2.276, 23.439], [8.79, 8.672, 23.017], [7.038, 2.277, 23.44], [1.792, 1.948, 21.628], [1.792, 3.422, 23.016], [8.924, 9.414, 19.099], [3.542, 2.276, 23.441], [1.174, 5.717, 17.742], [5.222, 4.828, 19.238], [7.039, 0.838, 21.916], [10.608, 6.019, 19.792], [4.488, 0.562, 12.416], [8.793, 3.422, 23.016], [2.859, 9.979, 16.114], [5.176, 6.524, 18.048], [6.06, 9.576, 16.571], [10.541, 0.835, 21.915], [5.291, 4.673, 21.43], [3.581, 3.546, 19.557], [4.188, 9.011, 17.418], [5.893, 0.981, 17.533], [2.042, 7.876, 18.205], [1.151, 8.863, 15.553], [4.304, 5.535, 15.171], [2.696, 2.622, 13.09], [2.284, 0.436, 14.37], [3.41, 3.198, 11.589], [4.831, -0.27, 15.123], [7.139, 1.711, 18.502], [5.996, 7.664, 15.594], [3.454, 7.928, 14.846], [9.642, 9.31, 15.872], [5.298, 2.946, 14.682], [5.747, 8.849, 11.488], [7.386, 8.538, 17.888], [8.022, 0.721, 14.017], [0.938, 6.338, 14.419], [5.367, 4.271, 15.791], [3.846, 7.538, 18.595], [10.271, 5.052, 11.48], [1.791, 7.828, 14.296], [3.331, 0.788, 19.69]]}, "run_times": ["melt and quench of 2 cells with the learned potential PET-MAD, 64 runs (167 atoms): 2,068 to 11,118 s each on 4 vCPUs (AMD EPYC, Intel Xeon).", "r²SCAN relaxation, 128 runs (167 atoms): 99 to 1,210 s each on 16 vCPUs (AMD EPYC, Intel Xeon).", "HSE06 single point, 4 runs (167 atoms): 429 to 736 s each on 16 vCPUs (AMD EPYC)."]}